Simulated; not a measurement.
{"series": "GaN with n Sc on cation sites, in a cell of 48 formula units, as a film at -3% strain", "what_changes": "the number n", "about": "These values are gathered from the members' own records, and the series may have further members that aren't given here. A pair of members is compared in the methods that have both. The methods disagree on it if two put it in opposite orders, each by more than any stated margin, and it's otherwise too close to tell if one is within that margin. Signs are counted likewise. A percentage is null where the mean size is within the margin. Agreement between methods doesn't show that they're right.", "quantities": [{"quantity": "the wurtzite phase's gap, in eV", "methods_and_checks": ["DFT, from structures that the learned potential PET-MAD proposed. Each semilocal functional has its own relaxations, and any other method is a single point on those of r²SCAN+rVV10. A film is a bulk cell, strained from its own composition's stress-free wurtzite phase. The gap counts a defect's level. The nearest checks against measurements follow. The HSE06 gap, against AlScN, AlBN, AlYN and ZnMgO films: 12% off on 13 values (mark 10%); the changes are 39% off; 7 of 8 go the right way. This missed our marks."], "members": [{"member": "n = 0 (Ga48N48)", "r²SCAN+rVV10": 2.44, "r²SCAN": 2.45, "PBEsol": 1.95, "LDA": 2.18, "HSE06": 3.37, "G₀W₀@r²SCAN": 3.74}, {"member": "n = 4 (Ga44Sc4N48)", "r²SCAN+rVV10": 2.64, "r²SCAN": 2.65, "PBEsol": 2.16, "LDA": 2.39, "HSE06": 3.54}, {"member": "n = 8 (Ga40Sc8N48)", "r²SCAN+rVV10": 2.86, "r²SCAN": 2.86, "PBEsol": 2.39, "LDA": 2.61, "HSE06": 3.74}, {"member": "n = 12 (Ga36Sc12N48)", "r²SCAN+rVV10": 3.04, "r²SCAN": 3.04, "PBEsol": 2.57, "LDA": 2.77, "HSE06": 3.9}, {"member": "n = 16 (Ga32Sc16N48)", "r²SCAN+rVV10": 3.13, "r²SCAN": 3.13, "PBEsol": 2.67, "LDA": 2.86, "HSE06": 3.97}, {"member": "n = 20 (Ga28Sc20N48)", "r²SCAN+rVV10": 3.23, "r²SCAN": 3.23, "PBEsol": 2.77, "LDA": 2.95, "HSE06": 4.05}, {"member": "n = 24 (Ga24Sc24N48)", "r²SCAN+rVV10": 3.4, "r²SCAN": 3.41, "PBEsol": 2.94, "LDA": 3.08, "HSE06": 4.23}], "agreement": {"margin": 0.03, "all methods": {"on_each_member's_sign": {"agree": 7, "disagree": 0}, "on_each_pair's_order": {"agree": 21, "disagree": 0}}, "r²SCAN against r²SCAN+rVV10": {"on_each_member's_sign": {"agree": 7, "disagree": 0}, "on_each_pair's_order": {"agree": 21, "disagree": 0}, "mean_difference": 0.00429, "mean_absolute_difference_as_percent_of_the_mean_size": 0.1, "mean_absolute_difference_in_changes_between_members_as_percent_of_their_mean_size": 1.4}, "PBEsol against r²SCAN+rVV10": {"on_each_member's_sign": {"agree": 7, "disagree": 0}, "on_each_pair's_order": {"agree": 21, "disagree": 0}, "mean_difference": -0.47, "mean_absolute_difference_as_percent_of_the_mean_size": 15.9, "mean_absolute_difference_in_changes_between_members_as_percent_of_their_mean_size": 3.2}, "LDA against r²SCAN+rVV10": {"on_each_member's_sign": {"agree": 7, "disagree": 0}, "on_each_pair's_order": {"agree": 21, "disagree": 0}, "mean_difference": -0.271, "mean_absolute_difference_as_percent_of_the_mean_size": 9.2, "mean_absolute_difference_in_changes_between_members_as_percent_of_their_mean_size": 6.5}, "HSE06 against r²SCAN+rVV10": {"on_each_member's_sign": {"agree": 7, "disagree": 0}, "on_each_pair's_order": {"agree": 21, "disagree": 0}, "mean_difference": 0.866, "mean_absolute_difference_as_percent_of_the_mean_size": 29.2, "mean_absolute_difference_in_changes_between_members_as_percent_of_their_mean_size": 11.8}}}, {"quantity": "the barrier to uniform reversal by the layered hexagonal structure, in meV per formula unit", "methods_and_checks": ["DFT, from structures that the learned potential PET-MAD proposed. Each semilocal functional has its own relaxations, and any other method is a single point on those of r²SCAN+rVV10. A film is a bulk cell, strained from its own composition's stress-free wurtzite phase. A barrier is its top over the starting state, so it leaves out the larger climb from any lower structure on the way. Barriers have no measured values. The nearest checks against measurements follow, for r²SCAN+rVV10. The steepest slope of a uniform reversal's energy against its polarisation, in stress-free cells, against alloy films' coercive fields: 4.0 times as large on 9 values (mark 50%). This missed our marks. In clamped AlScN it's 6 times. Films switch by nuclei and moving walls. That slope's relative changes, against those of coercive fields: the changes are 39% off; 12 of 14 go the right way. This met our marks."], "members": [{"member": "n = 0 (Ga48N48)", "note": "Its own record lists a doubt. The single point of the top of the route by the layered hexagonal structure gave no value in RPA.", "r²SCAN+rVV10": 720.8, "r²SCAN": 693.8, "PBEsol": 677.0, "LDA": 717.5, "HSE06": 696.8}, {"member": "n = 4 (Ga44Sc4N48)", "r²SCAN+rVV10": 658.1, "r²SCAN": 630.7, "PBEsol": 619.1, "LDA": 656.8, "HSE06": 633.0}, {"member": "n = 8 (Ga40Sc8N48)", "r²SCAN+rVV10": 605.1, "r²SCAN": 583.0, "PBEsol": 570.2, "LDA": 601.7, "HSE06": 589.3}, {"member": "n = 12 (Ga36Sc12N48)", "r²SCAN+rVV10": 563.6, "r²SCAN": 545.4, "PBEsol": 532.6, "LDA": 560.3, "HSE06": 555.5}, {"member": "n = 16 (Ga32Sc16N48)", "r²SCAN+rVV10": 511.6, "r²SCAN": 499.5, "PBEsol": 484.5, "LDA": 507.3, "HSE06": 507.7}, {"member": "n = 20 (Ga28Sc20N48)", "r²SCAN+rVV10": 464.6, "r²SCAN": 459.2, "PBEsol": 441.7, "LDA": 455.7, "HSE06": 465.5}, {"member": "n = 24 (Ga24Sc24N48)", "r²SCAN+rVV10": 365.6, "r²SCAN": 380.4, "PBEsol": 346.2, "LDA": 336.1, "HSE06": 377.7}], "agreement": {"margin": 2.0, "all methods": {"on_each_member's_sign": {"agree": 7, "disagree": 0}, "on_each_pair's_order": {"agree": 21, "disagree": 0}}, "r²SCAN against r²SCAN+rVV10": {"on_each_member's_sign": {"agree": 7, "disagree": 0}, "on_each_pair's_order": {"agree": 21, "disagree": 0}, "mean_difference": -13.9, "mean_absolute_difference_as_percent_of_the_mean_size": 3.3, "mean_absolute_difference_in_changes_between_members_as_percent_of_their_mean_size": 11.6}, "PBEsol against r²SCAN+rVV10": {"on_each_member's_sign": {"agree": 7, "disagree": 0}, "on_each_pair's_order": {"agree": 21, "disagree": 0}, "mean_difference": -31.2, "mean_absolute_difference_as_percent_of_the_mean_size": 5.6, "mean_absolute_difference_in_changes_between_members_as_percent_of_their_mean_size": 7.3}, "LDA against r²SCAN+rVV10": {"on_each_member's_sign": {"agree": 7, "disagree": 0}, "on_each_pair's_order": {"agree": 21, "disagree": 0}, "mean_difference": -7.71, "mean_absolute_difference_as_percent_of_the_mean_size": 1.4, "mean_absolute_difference_in_changes_between_members_as_percent_of_their_mean_size": 6.3}, "HSE06 against r²SCAN+rVV10": {"on_each_member's_sign": {"agree": 7, "disagree": 0}, "on_each_pair's_order": {"agree": 21, "disagree": 0}, "mean_difference": -9.13, "mean_absolute_difference_as_percent_of_the_mean_size": 2.3, "mean_absolute_difference_in_changes_between_members_as_percent_of_their_mean_size": 11.2}}}, {"quantity": "the barrier on the lowest free path found, in meV per formula unit", "methods_and_checks": ["DFT, from structures that the learned potential PET-MAD proposed. Each semilocal functional has its own relaxations, and any other method is a single point on those of r²SCAN+rVV10. A film is a bulk cell, strained from its own composition's stress-free wurtzite phase. A barrier is its top over the starting state, so it leaves out the larger climb from any lower structure on the way. On a free path the rows of atoms needn't reverse in step, so its barrier depends on the cell's size. The main method is r²SCAN+rVV10. The other methods have only the saddle that is highest in the main one. Barriers have no measured values. The nearest checks against measurements follow, for r²SCAN+rVV10. The steepest slope of a uniform reversal's energy against its polarisation, in stress-free cells, against alloy films' coercive fields: 4.0 times as large on 9 values (mark 50%). This missed our marks. In clamped AlScN it's 6 times. Films switch by nuclei and moving walls. That slope's relative changes, against those of coercive fields: the changes are 39% off; 12 of 14 go the right way. This met our marks."], "members": [{"member": "n = 0 (Ga48N48)", "r²SCAN+rVV10": 148.2, "r²SCAN": 140.0, "PBEsol": 139.1, "LDA": 149.0, "HSE06": 137.2}, {"member": "n = 4 (Ga44Sc4N48)", "r²SCAN+rVV10": 123.2, "r²SCAN": 115.4, "PBEsol": 115.0, "LDA": 123.9, "HSE06": 111.6}, {"member": "n = 8 (Ga40Sc8N48)", "r²SCAN+rVV10": 116.5, "r²SCAN": 109.3, "PBEsol": 108.2, "LDA": 115.9, "HSE06": 106.0}, {"member": "n = 12 (Ga36Sc12N48)", "r²SCAN+rVV10": 108.8, "r²SCAN": 101.9, "PBEsol": 100.5, "LDA": 107.8, "HSE06": 98.8}, {"member": "n = 16 (Ga32Sc16N48)", "r²SCAN+rVV10": 94.7, "r²SCAN": 86.7, "PBEsol": 87.6, "LDA": 95.2, "HSE06": 81.6}, {"member": "n = 20 (Ga28Sc20N48)", "r²SCAN+rVV10": 84.4, "r²SCAN": 77.4, "PBEsol": 78.2, "LDA": 85.0, "HSE06": 73.2}, {"member": "n = 24 (Ga24Sc24N48)", "r²SCAN+rVV10": 82.0, "r²SCAN": 77.0, "PBEsol": 75.5, "LDA": 80.0, "HSE06": 73.5}], "agreement": {"margin": 2.0, "all methods": {"on_each_member's_sign": {"agree": 7, "disagree": 0}, "on_each_pair's_order": {"agree": 20, "disagree": 0, "too_close_to_tell": 1}}, "r²SCAN against r²SCAN+rVV10": {"on_each_member's_sign": {"agree": 7, "disagree": 0}, "on_each_pair's_order": {"agree": 20, "disagree": 0, "too_close_to_tell": 1}, "mean_difference": -7.16, "mean_absolute_difference_as_percent_of_the_mean_size": 6.6, "mean_absolute_difference_in_changes_between_members_as_percent_of_their_mean_size": 4.2}, "PBEsol against r²SCAN+rVV10": {"on_each_member's_sign": {"agree": 7, "disagree": 0}, "on_each_pair's_order": {"agree": 21, "disagree": 0}, "mean_difference": -7.67, "mean_absolute_difference_as_percent_of_the_mean_size": 7.1, "mean_absolute_difference_in_changes_between_members_as_percent_of_their_mean_size": 4.5}, "LDA against r²SCAN+rVV10": {"on_each_member's_sign": {"agree": 7, "disagree": 0}, "on_each_pair's_order": {"agree": 21, "disagree": 0}, "mean_difference": -0.143, "mean_absolute_difference_as_percent_of_the_mean_size": 0.8, "mean_absolute_difference_in_changes_between_members_as_percent_of_their_mean_size": 4.4}, "HSE06 against r²SCAN+rVV10": {"on_each_member's_sign": {"agree": 7, "disagree": 0}, "on_each_pair's_order": {"agree": 20, "disagree": 0, "too_close_to_tell": 1}, "mean_difference": -10.8, "mean_absolute_difference_as_percent_of_the_mean_size": 10.0, "mean_absolute_difference_in_changes_between_members_as_percent_of_their_mean_size": 5.9}}}, {"quantity": "the polarisation that reverses by the layered hexagonal structure, in μC/cm²", "methods_and_checks": ["DFT, from structures that the learned potential PET-MAD proposed. Each semilocal functional has its own relaxations, and any other method is a single point on those of r²SCAN+rVV10. A film is a bulk cell, strained from its own composition's stress-free wurtzite phase. The nearest checks against measurements follow, for r²SCAN+rVV10. The polarisation, against the remanent one of AlScN, AlBN, AlYN, AlGdN, GaScN and ZnMgO films: 7% off on 15 values (mark 10%); the changes are 37% off; 6 of 6 go the right way. This met our marks."], "members": [{"member": "n = 0 (Ga48N48)", "r²SCAN+rVV10": 147.3, "r²SCAN": 146.3, "PBEsol": 146.5, "LDA": 150.0}, {"member": "n = 4 (Ga44Sc4N48)", "r²SCAN+rVV10": 143.7, "r²SCAN": 142.7, "PBEsol": 143.3, "LDA": 146.4}, {"member": "n = 8 (Ga40Sc8N48)", "r²SCAN+rVV10": 139.8, "r²SCAN": 138.9, "PBEsol": 139.6, "LDA": 142.6}, {"member": "n = 12 (Ga36Sc12N48)", "r²SCAN+rVV10": 135.7, "r²SCAN": 135.0, "PBEsol": 135.6, "LDA": 138.4}, {"member": "n = 16 (Ga32Sc16N48)", "r²SCAN+rVV10": 131.6, "r²SCAN": 131.1, "PBEsol": 131.7, "LDA": 134.2}, {"member": "n = 20 (Ga28Sc20N48)", "r²SCAN+rVV10": 127.4, "r²SCAN": 127.1, "PBEsol": 127.6, "LDA": 129.8}, {"member": "n = 24 (Ga24Sc24N48)", "r²SCAN+rVV10": 120.3, "r²SCAN": 121.0, "PBEsol": 120.7, "LDA": 121.5}], "agreement": {"margin": 0.3, "all methods": {"on_each_member's_sign": {"agree": 7, "disagree": 0}, "on_each_pair's_order": {"agree": 21, "disagree": 0}}, "r²SCAN against r²SCAN+rVV10": {"on_each_member's_sign": {"agree": 7, "disagree": 0}, "on_each_pair's_order": {"agree": 21, "disagree": 0}, "mean_difference": -0.529, "mean_absolute_difference_as_percent_of_the_mean_size": 0.5, "mean_absolute_difference_in_changes_between_members_as_percent_of_their_mean_size": 5.7}, "PBEsol against r²SCAN+rVV10": {"on_each_member's_sign": {"agree": 7, "disagree": 0}, "on_each_pair's_order": {"agree": 21, "disagree": 0}, "mean_difference": -0.114, "mean_absolute_difference_as_percent_of_the_mean_size": 0.2, "mean_absolute_difference_in_changes_between_members_as_percent_of_their_mean_size": 4.2}, "LDA against r²SCAN+rVV10": {"on_each_member's_sign": {"agree": 7, "disagree": 0}, "on_each_pair's_order": {"agree": 21, "disagree": 0}, "mean_difference": 2.44, "mean_absolute_difference_as_percent_of_the_mean_size": 1.8, "mean_absolute_difference_in_changes_between_members_as_percent_of_their_mean_size": 4.5}}}]}